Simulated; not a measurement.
{"formula": "Y3Co2In", "space_group": "P4/mmm", "property": "Bader charges", "method": {"name": "r²SCAN, with Bader's analysis of the density", "program": "our DFT code", "known_error": "In our tests on over 100 crystals, our DFT code's and VASP's mean charges of an element differed by 0.01 e in the median, and by about 0.3 e at most, in perchlorates, where our DFT code's match a calculation with all the electrons."}, "notes": ["A Bader charge is not an oxidation state: in a salt it's usually smaller, and in an alloy it also counts how the atoms share the space.", "Our own script averages the atoms' charges, and gives any maximum of the density on a bond between two like atoms of a non-metal or metalloid to those atoms.", "Electrons between the atoms, as in an electride, count as an atom's unless the density has a maximum there.", "The remaining notes are on the crystal's structure and ground state.", "r²SCAN puts the magnetic metals Cr, Fe and Co too low in energy beside many of their compounds, so one that has been made can seem unstable, most of all where that element is among its competing phases.", "r²SCAN can give a metal moments that are too large, or that the real one lacks, and can choose the wrong order."], "values": {"mean_charges_e": {"Y": 1.44, "Co": -1.54, "In": -1.23}, "mean_basin_volumes_Å3": {"Y": 16.7, "Co": 24.6, "In": 32.6}}, "structure": {"cell": {"a": 3.465, "c": 10.997}, "sites": [["Y", "1a", 0, 0, 0], ["Y", "2g", 0, 0, 0.3025], ["Co", "2h", 0.5, 0.5, 0.1587], ["In", "1d", 0.5, 0.5, 0.5]], "relaxed_in": "r²SCAN", "starting_structure": "a guess, made by putting other elements into a known structure and scaling its cell"}, "ground_state": {"method": "r²SCAN", "program": "our DFT code", "energy_above_hull_meV_per_atom": 36, "magnetic_order": "ferromagnetic"}, "run_times": {"this_property": ["Our DFT code, r²SCAN single point with Bader charges (6 atoms, 784 k-points, spin-polarised): 46 s on 4 vCPUs (AMD EPYC)."]}}